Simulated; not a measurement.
{"formula": "Ba6Te5S", "space_group": "C2/m", "property": "band gap under pressure", "method": {"name": "r²SCAN+rVV10, from cells of slightly less and more volume with the shape and atoms relaxed, at 0 K", "program": "dft", "known_error": "In our tests of r²SCAN on nine mostly stiff crystals without moments, the gap's dE/d ln V was on average 1.0 eV from the measured one and its dE/dP 7 meV per GPa, though a soft crystal's error per GPa can be many times that."}, "notes": ["The slopes leave out spin–orbit coupling, which can change them.", "The remaining notes are on the crystal's structure and ground state.", "The gap in r²SCAN+rVV10 is typically 20 to 30% too narrow, by our tests.", "With spin–orbit coupling a gap in r²SCAN+rVV10 is usually too narrow, so it needn't be nearer the real one than the gap without."], "values": {"gap_slope_with_pressure_meV_per_GPa": -60.9, "gap_slope_with_log_volume_eV": 2.06, "least_direct_gap_slope_with_log_volume_eV": 1.97, "hydrostatic_bulk_modulus_GPa": 33.9}, "structure": {"cell": {"a": 8.474, "b": 14.668, "c": 8.464, "beta": 109.52}, "sites": [["Ba", "4i", 0.263, 0, 0.7421], ["Ba", "8j", 0.2398, 0.3408, 0.7417], ["Te", "2a", 0, 0, 0], ["Te", "4g", 0, 0.3294, 0], ["Te", "4h", 0, 0.1662, 0.5], ["S", "2d", 0, 0.5, 0.5]], "relaxed_in": "r²SCAN+rVV10", "starting_structure": "a calculated one from the Alexandria database"}, "ground_state": {"method": "r²SCAN+rVV10", "program": "dft", "energy_above_hull_meV_per_atom": 23, "band_gap_eV": 1.92, "band_gap_with_spin_orbit_eV": 1.68, "magnetic_order": "none"}, "notes_on_the_results": {"notes": ["With 2% less and more volume (steps of 0.02 in ln V), and the shape and atoms relaxed, the pressure changes by +0.71 and −0.65 GPa, which is a bulk modulus of 33.9 GPa. Each 1% of volume changes a by 0.33%, b by 0.34% and c by 0.33%, and the angles too.", "The r²SCAN+rVV10 gap changes by −42 meV when squeezed and by +40 meV when stretched, so dE/d ln V is 2.06 eV and dE/dP is −60.9 meV per GPa.", "The least direct gap changes by −41 meV when squeezed and by +38 meV when stretched, so its dE/d ln V is 1.97 eV and its dE/dP is −58.2 meV per GPa."]}, "run_times": {"this_property": ["r²SCAN+rVV10 relaxation in a fixed cell, 7 runs (12 atoms, 100 k-points): from 13 s (1 step) to 22 s (3 steps) on 16 vCPUs (AMD EPYC), summing to 2.0 min.", "r²SCAN+rVV10 single point with band energies, 3 runs (12 atoms, 3×3×3 k-mesh, bands at 31 k-points): 10 to 11 s each on 16 vCPUs (AMD EPYC), summing to 32 s.", "Together these used 40 vCPU-minutes."]}}